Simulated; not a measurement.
{"formula": "La2Ni2In", "space_group": "Pbam", "property": "surface energy and work function", "of": {"face": "(1 1 0)", "termination": "In, with Ni at 0.50 Å beneath it as cut"}, "method": {"name": "r²SCAN on a slab", "program": "dft", "known_error": "In our r²SCAN tests, work functions were 0.2 eV too low on average and up to 0.7 (37 faces of 16 crystals), and five elements' mean surface energies within 21% of measurement; compounds' are untested."}, "notes": ["The slab has no spin, so any moment that Ni would take up at the face is left out.", "The surface stress is rough: in our test on one face of a metal, it went from 0.8 to 1.9 N/m with the mesh and the thickness.", "The cut breaks 17.9 La–In (3.38 to 3.48 Å), 6.0 La–La (3.95 to 3.98 Å), 6.0 La–Ni (2.93 Å) and 6.0 Ni–In (2.95 to 3.03 Å) bonds per nm², for the two new faces together.", "The slab is bare and stoichiometric. A learned potential (PET-OMat) chose its cut and starting positions, from which r²SCAN relaxed it. A reconstruction may have been missed, and no other thickness was tried."], "values": {"surface_energy_J_per_m2": 0.95, "work_function_eV": 3.31, "tensile_surface_stress_averaged_over_directions_N_per_m": 1.0, "outer_atoms_move_out_from_slab_middle_A": {"In": -0.04}}, "structure": {"cell": {"a": 7.619, "b": 15.439, "c": 3.889}, "sites": [["La", "4g", 0.1099, 0.2162, 0], ["La", "4g", 0.2445, 0.9641, 0], ["Ni", "4h", 0.0551, 0.0744, 0.5], ["Ni", "4h", 0.1912, 0.8185, 0.5], ["In", "4h", 0.0737, 0.6284, 0.5]], "relaxed_in": "r²SCAN", "starting_structure": "a calculated one from the Materials Project", "slab": {"atoms": 40, "thickness_A": 13.7, "surface_cell": {"a": 3.89, "b": 17.22, "gamma": 90.0}}}, "ground_state": {"method": "r²SCAN", "program": "dft", "energy_above_hull_meV_per_atom": 0, "magnetic_order": "none"}, "run_times": {"this_property": ["The learned potential PET-OMat, first guess at the structure, which DFT may not use (20 atoms): 9 s on 4 vCPUs (AMD EPYC).", "The learned potential PET-OMat, screening and relaxations of candidate slabs, 4 runs (at most 112 atoms): from 29 s (1 face) to 3.2 min (15 faces) on 16 vCPUs, summing to 6.3 min.", "r²SCAN relaxation in a fixed cell, 4 runs (cell with vacuum): from 34 s (20 atoms, 50 k-points, 7 steps) to 2.9 min (40 atoms, 30 k-points, 6 steps) on 16 vCPUs, summing to 5.7 min.", "r²SCAN single point, 5 runs: from 38 s (20 atoms, 112 k-points, cell with vacuum) to 89 s (40 atoms, 56 k-points, cell with vacuum) on 16 vCPUs, summing to 5.5 min.", "r²SCAN single point, 2 runs (20 atoms): 3.5 min (560 k-points) and 3.8 min (504 k-points) on 4 vCPUs (Intel Xeon 6975P-C).", "Together these used 5.2 vCPU-hours.", "These runs were for 4 cuts of its faces together."]}}